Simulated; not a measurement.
{"what": "Modifying a surface, as before an etch: O replaced by 2 Br, on a rearranged form of bare monoclinic ZrO₂(001)", "coverage": "1 exchange in the cell, which is 0.9 per nm², or 1/4 for each (1×1) cell of the unreconstructed face", "series": "The coverage changes, through 1, 3 and 6 in the cell.", "method": "Plane-wave PAW DFT in our DFT code, with a smooth cutoff centred on 570 eV, a Γ-centred 2×2 mesh, a dipole correction, and Gaussian smearing of 0.02 eV, extrapolated to zero. Slabs and gases were relaxed in r²SCAN+rVV10. RPBE, rev-vdW-DF2 and HSE06 are single points on the r²SCAN+rVV10 structures and lattice, and of those only rev-vdW-DF2 has dispersion. The cell keeps the untreated lattice, so a modified layer can be strained. Energies have no zero-point, thermal or spin–orbit terms, and none is a barrier. Each slab's energy had a search for lower electronic states, spin-polarised ones included (a lighter one in HSE06). Each gas is the lowest of a few shapes, in each functional's own lowest spin, which needn't be the measured ground state.", "starting_surface": "Zr₃₂O₆₄, over 107.3 Å². The slab was cut from the bulk crystal, with 4 trilayers, of which the lowest is held. Its back is bare and relaxed. All that, and any count in its name, describes the surface as it was first made. A further search with nothing added, on learned potentials and then in DFT, found a rearranged form, which is the start here. Its energy against the first, in eV a cell, is -0.31 in r²SCAN+rVV10, -0.10 in RPBE and -0.19 in rev-vdW-DF2. Back bonds broken: 2 Zr–O. New ones: 2 Zr–O. A real surface needn't have this form.", "search": "Basin hopping with short anneals, on the learned potentials PET-MAD-XS and PET-MAD-S (1.6), which have no spin, tried 4,774 structures, with the added atoms on the surface, in its bonds and beneath it. The lowest from a search that began on the surface as it was first made was a start and a candidate too. The lowest structures on like materials and with other added elements were also tried here, first on a learned potential. The surface's own atoms could move, but none was added or lost beyond the exchange, which fixes only the net composition. A structure didn't count if a molecule had come off, if two like added atoms had bonded, if one lay among the held atoms, or if it stood over 6 Å above the starting top. DFT calculated 18 of them and relaxed 7, with PET-MAD-S choosing the optimiser's steps. The lowest in this cell needn't be the real surface's form, nor one that it can reach.", "known_errors": "This surface's values haven't been checked against measurements. On elemental metals, r²SCAN+rVV10 overbound 14 measured adatoms by a mean 12% of their bonds (0.41 eV), and RPBE erred by 5%. Against nine measured enthalpies of reactions among main-group gases, the bare electronic energies were off by a mean 2% (0.16 eV) in r²SCAN+rVV10, 8% in RPBE, 5% in rev-vdW-DF2 and 2% in HSE06. Against four of tungsten's fluorides, which also lack spin–orbit coupling, r²SCAN+rVV10 overbound by a mean 7% (0.9 eV). Removal energies haven't been checked against measurements, and aren't etch rates. They can jump by several eV between coverages, with how well the hole heals. Of about 1,600 whose remaining atoms another calculation also reached, a fifth were over 10% lower with the rest in its lowest known form. RPBE's removal energies can be far below the others'. In one test each on Si, TiN and HfO₂, relaxing the slabs in RPBE at its own volume raised them by 1, 5 and 19% (up to 0.65 eV), which closed under a fifth of that difference. A second search, twice as hard and from another seed, ended over 0.05 eV a cell above or below the first in 3 of 78 plain overlayers, and in 33 of 76 rebuilt layers. Those 33 differed by a median 3% of the mean reaction energy (0.04 eV), and four by over 10%. On the same structures and one k-point, VASP differed from our DFT code by a mean 0.7% in both 173 reaction energies (0.01 eV) and 100 removal energies (0.03 eV).", "lowest_structure_in_r²SCAN+rVV10": "The added atoms lie on the surface, and break none of its back bonds.", "reaction_energies_eV (negative is downhill)": [{"reaction": "O(surface) + 2 HBr(g) → 2 Br(surface) + H₂O(g)", "mean_from_the_starting_surface": {"r²SCAN+rVV10": -3.13, "RPBE": -2.0, "rev-vdW-DF2": -2.75, "HSE06": -2.61}, "methods_on_its_sign": "they agree"}, {"reaction": "O(surface) + Br₂(g) → 2 Br(surface) + 1/2 O₂(g)", "mean_from_the_starting_surface": {"r²SCAN+rVV10": -1.69, "RPBE": -0.59, "rev-vdW-DF2": -1.21, "HSE06": -1.08}, "methods_on_its_sign": "they agree"}], "the_modified_layer": {"about": "All in r²SCAN+rVV10, as means over each group. For the surface's own atoms, two numbers are the values before and after the modification. Bonds are judged by distance. A back bond joins two of the starting surface's atoms, other than H and terminal groups, and counts as broken once it's 25% longer or another atom has gone into it. ICOHP (more negative for a stronger covalent bond, and not a bond energy) and the bond order ICOBI come from our DFT code's own, still provisional projection, and compare only between bonds of the same elements. Bader's charges are left out where their basins are in doubt. Löwdin's depend on the projection, and show only trends.", "added_atoms": [{"atoms": "1 Br, bonded to 2 Zr", "height_over_those_Å": 1.46, "Bader_charge_e": -0.68, "Löwdin_charge_e": -0.3, "Br–Zr": {"length_Å": 2.785, "range_Å": [2.74, 2.83], "ICOHP_eV": -2.8, "ICOBI": 0.47}}, {"atoms": "1 Br, bonded to 1 Zr", "height_over_those_Å": 1.83, "Bader_charge_e": -0.64, "Löwdin_charge_e": -0.32, "Br–Zr": {"length_Å": 2.579, "ICOHP_eV": -4.34, "ICOBI": 0.81}}], "lowest_and_highest_added_atom_over_the_starting_top_Å": [0.35, 0.91], "mean_distance_to_the_nearest_like_added_atom_Å": {"Br": 3.8}, "the_surface's_atoms": [{"atoms": "3 Zr, bonded to 1 Br of the added atoms", "rise_Å": 0.01, "Bader_charge_e": [2.62, 2.58], "change_of_Löwdin_charge_e": -0.1, "back_bonds_an_atom": {"before": 5.3, "kept": 4.7, "lost_in_the_exchange": 0.7}, "kept_back_bonds": {"to": "O", "length_Å": [2.104, 2.089], "ICOHP_eV": [-4.67, -4.85], "ICOBI": [0.64, 0.668]}}], "broken_back_bonds_in_the_cell": 0}, "levels_eV": {"about": "The edges are the highest filled and lowest empty levels on the mesh, from the vacuum over the top face. The whole slab's are often states of its untreated back, so the upper half's take only levels with a third or more of their weight above about the starting slab's middle, and can jump by 1 eV or more as a level crosses that share. They are a thin slab's, which may be surface states, and aren't the bulk's ionisation energy or electron affinity.", "edges": {"r²SCAN+rVV10": {"before": {"whole_slab": [-7.68, -3.7], "upper_half": [-8.02, -3.51]}, "after": {"whole_slab": [-7.76, -4.03], "upper_half": [-7.76, -3.82]}}, "HSE06": {"before": {"whole_slab": [-8.43, -3.37], "upper_half": [-8.76, -3.16]}, "after": {"whole_slab": [-8.3, -3.7], "upper_half": [-8.3, -3.46]}}}, "rise_of_the_vacuum_level_over_the_held_atoms'_potential": {"r²SCAN+rVV10": 0.34, "RPBE": 0.33, "rev-vdW-DF2": 0.29, "HSE06": 0.33}}, "other_structures": {"others_that_r²SCAN+rVV10_relaxed_to_within_0.01_to_0.2_eV_a_cell": 1, "some_with_other_sites_or_bonds (which needn't be the next lowest)": [{"r²SCAN+rVV10_energy_above_this_one_eV_a_cell": 0.09, "added_atoms": "1 Br bonded to 1 Zr; 1 Br bonded to 2 Zr. Broken bonds of the surface's own: 1. New ones: 1."}]}, "structure": {"about": "Relaxed in r²SCAN+rVV10, in Cartesian Å, and without its 56 deepest atoms.", "cell": [[10.255, 0.0, 0.0], [0.0, 10.464, 0.0], [0.0, 0.0, 29.0]], "added": ["Br 4.40 3.97 12.98", "Br 0.65 4.24 12.43"], "others": ["O 7.86 7.08 12.05", "O 2.64 6.97 12.03", "O 7.46 4.23 11.98", "O 8.09 1.27 11.94", "O 2.87 1.18 11.91", "O 5.55 9.42 11.85", "O 0.40 9.40 11.83", "Zr 8.72 5.54 11.19", "Zr 3.74 5.67 11.15", "Zr 9.32 0.13 10.97", "Zr 4.23 0.13 10.96", "Zr 6.67 8.12 10.88", "Zr 1.48 8.10 10.85", "Zr 7.18 2.68 10.83", "Zr 1.99 2.52 10.76", "O 5.19 6.79 10.41", "O 5.42 1.62 10.37", "O 0.03 6.79 10.36", "O 0.34 1.50 10.26", "O 3.27 3.99 9.93", "O 8.24 9.18 9.89", "O 3.11 9.19 9.89", "O 8.55 3.93 9.68", "O 7.87 6.50 9.44", "O 2.79 6.54 9.38", "O 8.15 1.29 9.32", "O 3.03 1.32 9.31", "O 6.03 3.75 9.15", "O 5.80 9.04 9.06", "O 0.68 9.00 9.02", "O 0.96 3.60 9.02", "Zr 9.47 7.59 8.53", "Zr 4.56 2.51 8.51", "Zr 4.36 7.63 8.49", "Zr 9.61 2.48 8.42", "Zr 2.09 4.98 8.15", "Zr 7.23 10.24 8.15", "Zr 2.09 10.24 8.13", "Zr 7.26 4.98 8.13"]}, "run_times": ["r²SCAN+rVV10 relaxation of the starting surface in our DFT code, with other functionals' single points, 2 runs (96 atoms): 742 to 1,550 s each on 16 vCPUs (Intel Xeon).", "r²SCAN+rVV10 relaxations of a gas in our DFT code, with other functionals' single points, 4 runs (2 to 3 atoms): 143 to 800 s each on 8 vCPUs (AMD EPYC).", "relaxations with the treatment undone, on the learned potential PET-MAD-S (1.6): 104 s on 16 vCPUs (AMD EPYC 9755).", "HSE06 single points in our DFT code, from r²SCAN+rVV10's states (96 atoms): 938 s on 32 vCPUs (Intel Xeon).", "basin hopping on the learned potentials PET-MAD-XS and PET-MAD-S (1.6), 3 runs (97 atoms): 856 to 1,421 s each on 16 vCPUs (AMD EPYC, Intel Xeon).", "r²SCAN+rVV10 relaxations of a coverage's candidates in our DFT code, with other functionals' single points (97 atoms): 1,139 s on 16 vCPUs (AMD EPYC).", "relaxations with a learned potential, and not DFT, 2 runs (97 atoms): 1 to 3 s each on one shared H100.", "a look for atoms to remove, on the learned potential PET-MAD-S (1.6): 1 s on 16 vCPUs (AMD EPYC).", "HSE06 single points in our DFT code, from r²SCAN+rVV10's states (97 atoms): 38 s on one H100."]}